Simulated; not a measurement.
{"formula": "Y2NiSb", "space_group": "Amm2", "property": "optical response and colour of a metal", "method": {"name": "r²SCAN", "program": "dft", "known_error": "In our tests on 21 metals, its reflectance near 633 nm missed the measured one by 4 percentage points in the median, but by 19 to 28 in copper, TiN and AuAl₂, and in an earlier test by 38 in VN."}, "notes": ["The spectrum is that of independent particles, without local fields or spin–orbit coupling. The free electrons' damping isn't calculated, but taken as 0.1 eV. The transitions between bands are smeared by 0.1 eV, and their lifetimes, which would smooth peaks and dips, are left out.", "A reflectance is a flat surface's at normal incidence, and the colour is that of its mirror reflection in daylight. They and ε are means over polarisations. The film is free-standing and has that mean ε, and the sunlight is AM1.5G. The sphere is far smaller than the wavelength, and a value for a range is a mean over photon energy.", "The lowest plasmon is taken as the first energy at which ε₁ rises through zero with an ε₂ under 2, or under 5 if that zero is sharp. The strongest peak of energy loss can lie far higher. Over 8 eV ε₁ often grazes zero, so the plasmon can be many eV wide, and another zero could have counted. Its energy hasn't been tested against measurement."], "caution": "The crystal's structure or ground state is in some doubt; see the notes after the results.", "values": {"unscreened_plasma_energy_of_free_electrons_eV": 2.8, "least_unscreened_plasma_energy_over_polarisations_eV": 2.03, "polarisation_of_plasmon_and_onset": "along b", "lowest_plasmon_eV": 14.17, "interband_onset_eV": null, "reflectance_percent": {"450 nm": 39, "550 nm": 49, "633 nm": 48, "650 nm": 48}, "permittivity_at_633_nm": {"ε1": 3.8, "ε2": 17}, "interband_ε2": {"0.5 eV": 25, "0.75 eV": 22, "1 eV": 17, "1.25 eV": 17, "1.5 eV": 19, "2 eV": 17, "3 eV": 7.8, "5 eV": 9.3}, "colour_CIELAB": {"L*": 75, "a*": -3, "b*": 9, "C*": 10}, "sunlight_absorbed_by_an_opaque_piece_percent": 53, "daylight_through_a_10_nm_film_percent": 30, "width_of_hyperbolic_range_eV": 0.0, "absorption_of_a_small_sphere_in_water_um2_per_um3": {"400 to 700 nm": 20, "700 to 1350 nm": 6.1}, "mean_interband_ε2_from_800_to_2500_nm": 19}, "structure": {"cell": {"a": 4.166, "b": 4.154, "c": 11.06}, "sites": [["Y", "2a", 0, 0, 0], ["Y", "2b", 0.5, 0, 0.2915], ["Ni", "2a", 0, 0, 0.7407], ["Sb", "2b", 0.5, 0, 0.582]], "relaxed_in": "r²SCAN", "starting_structure": "a calculated one from the Alexandria database"}, "ground_state": {"method": "r²SCAN", "program": "dft", "energy_above_hull_meV_per_atom": 89, "magnetic_order": "none"}, "notes_on_the_results": {"notes": ["The free electrons' plasma energy is 2.80 eV (2.5 along a, 3.6 along b and 2.0 along c). The plasmon is given for light polarised along b, where the crystal conducts best. That polarisation's ε₁ first rises through zero at 1.01 eV, but with an ε₂ of 13 that is too damped to count as a plasmon. The lowest zero that is sharp, or has little loss, is the plasmon at 14.17 eV.", "Up to 8 eV, the mean ε₂ of the transitions between bands has local peaks of 26 at 0.5 eV, 20 at 1.4 eV and 9.6 at 4.6 eV. For light polarised along b, the ε₂ of the transitions between bands is already over 1 at 0.3 eV, the lowest energy that is looked at, so no onset is given. A clear window, in which it stays under 1 just above the plasmon, is looked for only where the plasmon lies under 5 eV.", "At 633 nm, depending on the polarisation, it reflects 49% along a, 44% along b and 50% along c, a contrast of 6 points.", "The absorption of a small sphere of it in water has no strong, clear peak between 0.5 and 5 eV, but rises to 49 μm² per μm³ by 5 eV. The sphere's plasmon needs ε₁ near −3.5 and a small ε₂.", "From 0.3 eV, the lowest energy that is looked at, to 1.01 eV, ε₁ is negative for one polarisation and positive for another, and that is the widest of several such stretches. But to count as hyperbolic it has to be larger in size than ε₂ in both, and no such range is 0.05 eV wide. Within that stretch it comes nearest at 0.71 eV, where ε is 17 + 25i along a, −12 + 17i along b and 14 + 29i along c.", "The remaining notes are on the crystal's structure and ground state.", "Another structure of this formula, one built by analogy with a form of La₂NiSb, in space group Pnma, lies 83 meV per atom below the crystal."]}, "run_times": {"this_property": ["r²SCAN single point with independent-particle optics (4 atoms, 672 k-points, 336-point k-mesh for the optics, 71 bands, k·p interpolation between the k-points): 70 s on 4 vCPUs (Intel Xeon)."]}}